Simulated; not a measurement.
{"step": "SiH3Cl* → SiH3* + Cl*", "covered_by": "CO*, 9 in the cell, or 7.8 a nm²", "face": "NiSi₂(111)", "about": "Part of a network of reactions for the thermal atomic layer deposition of NiSi2 on itself. The slab was cut from the crystal at rev-vdW-DF2's lattice (a = 5.437 Å), and is 10.9 Å thick, with its lowest 50% of atoms held and Si outermost. In rev-vdW-DF2 it had the lowest surface energy of 18 endings of 9 low-index faces that aren't polar, each in its smallest cell, at chemical potentials midway between those of the film's equilibria with its two neighbouring solids. In rev-vdW-DF2's tests of this slab with Cl, CO and an adatom, a finer k-mesh than the energies' moved an energy of adsorption by up to 0.02 eV (2.5%), a wider cell (where the site was the same) by 0.009 eV (1.1%), and more held layers by 0.01 eV (1.2%), where the percentages are of those energies' mean size.", "method": "Plane-wave PAW DFT in our DFT code. rev-vdW-DF2 made the structures and vibrations, from starts that learned potentials proposed, and r²SCAN+rVV10, optB88-vdW and RPBE are single points on those structures. optB88-vdW is close kin to rev-vdW-DF2, so their agreement shows little. RPBE has no dispersion, so it binds large fragments too weakly, to the slab and to each other. A star marks what is adsorbed. Energies are electronic, with no zero-point energy unless they say so. PET-MAD ran with D3 dispersion. The slab is Ni36Si72, with its lowest 54 atoms held, in a cell of 1.15 nm² by 30 Å, with a dipole correction. Its k-mesh is 2×2 shifted for structures and 3×3 shifted for energies, which are extrapolated from a Gaussian smearing of 0.2 eV. Each energy had a search for lower electronic states. rev-vdW-DF2's also tested for a magnet, and the other methods have spin only where it found one. In a bond or a structure the slab's atoms are marked (s) and the layer's (l), and z is from the slab's highest atom under the layer alone. Atoms count as bonded within 1.22 times the sum of their covalent radii plus 0.1 Å, and hollows of different stacking aren't told apart. Wavenumbers are with the slab held still, so by the reduced mass the stretch of a bond to one of its atoms is too low, by up to about half where that atom is much the lighter. The layer is held still too, so the stretch of a heavy atom's bond to one of its light atoms can be several times too low. The layer's copies are spectators, and whatever the equation names is added to them. Every structure has that same count, which stay whole on the slab but are arranged anew, and its energy is taken against the layer alone, as its own search arranged it, which needn't be the lowest way. What is added can squeeze the spectators into the rest of a small cell, which can cost more than on a wide face at this coverage. Only a metal atom that is added, bare or in a complex, may bond to spectators, and not if one of its ligands is their like. Any other bond to one counts as another species, and so as another step. Whether such a layer would form, or last at a process's temperature, isn't tested here. Each reactant and product is at its lowest found, in a cell of its own with the whole layer. But SiH3Cl* was sought by landing the free molecule, so a lower form may lie behind a barrier. A path may pass through such a form, and the values still count from the given one.", "the_layer_alone_in_rev-vdW-DF2": {"copies_by_their_bonds": {"C to 1 Si": 5, "C to 1 Ni and 1 Si": 4}}, "search": "The learned potential PET-MAD began 18 scans and 40 guesses with the bonds half made, tried tops in 96 further arrangements of the spectators, and refined the lowest. DFT tried 2 of its lowest paths, and a lower one may exist. Moves between sites, of the spectators too, are taken to be faster than the step.", "known_errors": ["Against 15 barriers of small molecules on Ru, Rh, Ir and NiAl, derived from measurements (three are those of functionals that match molecular beams, one of them RPBE), the mean absolute error was 0.41 eV (46% of the mean size) in rev-vdW-DF2, 0.50 (55%) in r²SCAN+rVV10, 0.35 (39%) in optB88-vdW and 0.16 (18%) in RPBE. On average rev-vdW-DF2 put the 7 from the gas 0.56 eV (77%) too low, the 5 splittings on the surface 0.29 eV (31%) too low and the 3 recombinations 0.28 eV (22%) too high. In rev-vdW-DF2, 29 differences between them of over 0.2 eV (0.87 on average) were 58% off, and 86% had the right sign. So rev-vdW-DF2 missed our pass mark (0.2 eV and 25%, with differences under 50% off and 85% right in sign). RPBE met it. Trends between faces are barely tested. No measured case had a halogen, a precursor or a large ligand, or was on Mo or a silicide.", "That check is of clean faces. Among spectators only two values were checked, water's binding among O on Ru and CO's barrier to burning among O on Rh (with 0.44 of a layer, against the measured 0.5), and the mean absolute error was 0.18 eV (20% of the mean size) in rev-vdW-DF2, 0.33 (37%) in r²SCAN+rVV10, 0.18 (21%) in optB88-vdW and 0.27 (30%) in RPBE. These are too few for a pass.", "A lower arrangement may exist. A fragment that is no step's reactant has seldom had such a start.", "Of 161 random states and tops on covered faces, a search twice as long from another seed found one lower by over 0.1 eV for 29 (18%), by 1.12 eV at most, and only a higher one for 25. It found one for 1 of the 2 that had none.", "In 14 random cases with no spin in the narrower cells, VASP's r²SCAN+rVV10 gave the saddles' heights over their two ends within 0.008 eV of this program's on average (1.0% of their mean size), and 0.04 eV at worst."], "outcome": "The top is a saddle that was converged on DFT's forces, with a negative curvature along its mode. DFT relaxations from its two sides gave the structures before and after it. Those could stop at 0.05 eV/Å, so either may be a shelf and no true minimum.", "top_above_the_reactants_eV": {"covered": {"r²SCAN+rVV10": 1.32, "optB88-vdW": 1.3, "RPBE": 1.24}, "clean": {"rev-vdW-DF2": 0.55, "r²SCAN+rVV10": 0.61, "optB88-vdW": 0.62, "RPBE": 0.76}}, "top_above_the_free_molecule_eV": {"covered": {"r²SCAN+rVV10": 0.92, "optB88-vdW": 0.8, "RPBE": 1.47, "signs": "agree"}, "clean": {"rev-vdW-DF2": 0.26, "r²SCAN+rVV10": 0.31, "optB88-vdW": 0.25, "RPBE": 0.91}}, "top_above_the_products_eV": {"covered": {"rev-vdW-DF2": 1.87, "r²SCAN+rVV10": 2.13, "optB88-vdW": 1.97, "RPBE": 1.39, "range": "0.74 eV, 40% of their mean size (0.26 eV without RPBE)"}, "clean": {"rev-vdW-DF2": 1.44, "r²SCAN+rVV10": 1.68, "optB88-vdW": 1.5, "RPBE": 1.53}}, "reaction_energy_eV": {"covered": {"r²SCAN+rVV10": -0.81, "optB88-vdW": -0.67, "RPBE": -0.15, "signs": "agree"}, "clean": {"rev-vdW-DF2": -0.89, "r²SCAN+rVV10": -1.07, "optB88-vdW": -0.88, "RPBE": -0.76}}, "rise_of_the_top_from_the_clean_face_eV": {"r²SCAN+rVV10": 0.61, "optB88-vdW": 0.55, "RPBE": 0.56, "signs": "agree"}, "rates": {"about": "By transition-state theory, at kT/h over the highest in free energy of the top and the two sides, with no tunnelling, diffusion or count of equivalent paths. Where two fragments meet, a constant is per site, and is to be multiplied by both coverages. The adsorbate's atoms vibrate harmonically on a rigid slab, with imaginary modes and those under 50 cm⁻¹ raised to that, which understates the entropy of what is loosely bound. They leave out the layer's own vibrations and the entropy of its arrangements.", "°C": [200, 300, 400], "forward": {"rev-vdW-DF2_zero_point_change_to_the_top_eV": -0.03, "rev-vdW-DF2_prefactor_over_the_top_at_300_°C_per_s": "3.7e+11", "log10_rate_constant_per_s": {"rev-vdW-DF2": [-0.4, 1.7, 3.2], "r²SCAN+rVV10": [-2.2, 0.2, 1.9], "optB88-vdW": [-1.9, 0.5, 2.1], "RPBE": [-1.3, 1.0, 2.5], "range": [1.8, 1.5, 1.3], "range_without_RPBE": [1.8, 1.5, 1.3]}}, "backward": {"rev-vdW-DF2_zero_point_change_to_the_top_eV": -0.01, "rev-vdW-DF2_prefactor_over_the_top_at_300_°C_per_s": "5.9e+12", "log10_rate_constant_per_s": {"rev-vdW-DF2": [-7.0, -3.5, -1.1], "r²SCAN+rVV10": [-9.7, -5.8, -3.0], "optB88-vdW": [-8.1, -4.4, -1.8], "RPBE": [-1.8, 0.7, 2.5], "range": [7.9, 6.5, 5.5], "range_without_RPBE": [2.7, 2.3, 1.9]}}, "from_the_gas": {"about": "Of an ideal gas that is trapped at every collision, and then either leaves or takes this step, on 15 sites a nm². It assumes a free way to where the path begins, which may be a ready hole in the layer, so the real chance may be orders of magnitude lower.", "collisions_per_site_and_s_at_10_Pa": [9900.0, 9000.0, 8300.0], "log10_chance_per_collision_if_the_way_in_is_free": {"rev-vdW-DF2": [-12.1, -10.5, -9.4], "r²SCAN+rVV10": [-13.7, -11.8, -10.5], "optB88-vdW": [-12.5, -10.8, -9.6], "RPBE": [-19.5, -16.6, -14.6], "range": [7.4, 6.1, 5.2], "range_without_RPBE": [1.6, 1.3, 1.1]}}}, "in_rev-vdW-DF2": {"apart": {"SiH3Cl*": "no bond to the slab", "Cl*": "Cl to 1 Si", "SiH3*": "Si to 1 Si"}, "along_the_path": {"before": {"eV_against_the_top_on_the_structures_mesh": -0.61, "parting_Si1–Cl5_Å": 2.08, "bonded": "it lies clear of the slab"}, "top": {"eV_against_the_top_on_the_structures_mesh": 0.0, "parting_Si1–Cl5_Å": 2.31, "bonded": "Si to 1 Si; Cl to 1 Si"}, "after": {"eV_against_the_top_on_the_structures_mesh": -0.84, "parting_Si1–Cl5_Å": 3.09, "bonded": "Si to 1 Si; Cl to 1 Si"}}, "at_the_top": {"bonds_to_the_slab_Å": {"Si1–Si(s)": [2.74], "Cl5–Si(s)": [2.46]}, "own_bonds_Å": {"Si1–H2": 1.51, "Si1–H3": 1.49, "Si1–H4": 1.49, "Si1–Cl5": 2.31}, "bader_charge_e": -0.13, "bader_charges_e": {"Si1": 2.4, "H2": -0.63, "H3": -0.62, "H4": -0.61, "Cl5": -0.67}, "work_function_eV": {"the_layer_alone": 5.31, "with_it": 5.42}, "wavenumbers_cm-1": "237i 76 91 105 157 192 272 505 609 797 876 990 1996 2135 2201", "to_the_nearest_spectators_Å": ["H4–O(l) 2.56", "H2–C(l) 2.77", "H2–O(l) 2.88"], "structure_Å": "Si1 0.00 0.00 2.35; H2 -0.91 -0.92 1.56; H3 -0.88 0.37 3.49; H4 1.23 -0.64 2.87; Cl5 0.53 2.24 2.16; Si(s) 1.01 -0.01 -0.21; Si(s) -0.46 3.01 0.05; O(l) 2.39 -2.90 2.53; C(l) -0.47 -3.65 1.41; O(l) -3.09 -2.72 2.10"}}, "notes": ["The two faces' tops are bound in unlike ways, so their difference includes a change of path.", "In RPBE the reactant lies above the free molecule at this structure, so barriers and rates from that state mean little there."], "doubts": ["Some of these results are doubtful; see the notes after them."], "notes_on_the_results": {"doubts": ["SiH3Cl*, with the layer, moves an atom of the slab by about 1.38 Å, so it doesn't simply lie on the face as that was cut.", "In rev-vdW-DF2 2 of 5 starts of SiH3Cl* didn't stay as they were. The lowest of those bonded to a spectator, or changed or pushed off one, 0.63 eV below the given state, which may be short-lived.", "In rev-vdW-DF2 1 of 3 starts of Cl* didn't stay as they were. The lowest of those bonded to a spectator, or changed or pushed off one, 0.48 eV below the given state, which may be short-lived.", "The top, with the layer, moves an atom of the slab by about 0.95 Å, so it doesn't simply lie on the face as that was cut.", "The layer itself may not last. In rev-vdW-DF2 a structure of it in which two copies came within bonding distance lay 0.56 eV lower, and was set aside."]}, "run_times": ["a search for a fragment's layers with the learned potential PET-MAD (144 atoms): 4,482 s on 16 vCPUs (AMD EPYC).", "anneals by molecular dynamics, and relaxations with a learned potential, and not DFT (126 atoms): 130 s on one shared H100.", "relaxations with a learned potential, and not DFT (126 atoms): 2 s on one shared H100.", "rev-vdW-DF2 relaxation of a slab in our DFT code, 5 runs (126 atoms): 281 to 413 s each on 16 vCPUs (AMD EPYC).", "rev-vdW-DF2 single point on a slab in our DFT code, with a search for lower electronic states, 4 runs (126 to 131 atoms): 54 to 1,068 s each on 16 vCPUs (AMD EPYC, Intel Xeon).", "a search for a fragment's poses with the learned potential PET-MAD (113 atoms): 447 s on 16 vCPUs (AMD EPYC).", "a search for a step's saddles with the learned potential PET-MAD, 2 runs (113 to 131 atoms): 1,558 to 2,845 s each on 16 vCPUs (AMD EPYC).", "a search for a fragment's poses among spectators with the learned potential PET-MAD (131 atoms): 1,028 s on 16 vCPUs (Intel Xeon).", "rev-vdW-DF2 search for a saddle and its ends in our DFT code, with the learned potential PET-MAD choosing the steps (131 atoms): 2,286 s on 16 vCPUs (Intel Xeon).", "r²SCAN+rVV10 single point on a slab in our DFT code, with a search for lower electronic states, 2 runs (126 to 131 atoms): 183 to 323 s each on 16 vCPUs (AMD EPYC, Intel Xeon).", "optB88-vdW single point on a slab in our DFT code, with a search for lower electronic states, 2 runs (126 to 131 atoms): 159 to 225 s each on 16 vCPUs (Intel Xeon).", "RPBE single point on a slab in our DFT code, with a search for lower electronic states, 2 runs (126 to 131 atoms): 81 to 95 s each on 16 vCPUs (AMD EPYC, Intel Xeon).", "rev-vdW-DF2 force constants of an adsorbate by finite differences in our DFT code (131 atoms): 472 s on 16 vCPUs (AMD EPYC)."]}